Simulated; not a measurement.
{"formula": "GaAl3Sb4", "space_group": "P-43m", "property": "point defect", "of": {"defect": "Ga on Al's site"}, "method": {"name": "r²SCAN+rVV10 supercell at one k-point, searched from several starting structures in PBEsol, corrected for its size, and set against HSE06's band edges", "program": "VASP 6.6.1, with our DFT code for the band edges and the permittivity, and pydefect 0.10.1 for the correction", "known_error": "This sort of defect wasn't checked systematically, but donors' levels deeper than 0.1 eV were 0.4 eV from measured ones on average, and anion vacancies' 0.6 eV; formation energies were 0.5 eV off for Schottky and Frenkel pairs, nearly all in halides, and a like calculation of neutral oxygen vacancies was 0.8 eV off."}, "notes": ["Charges from +2 to −2 were calculated, in a supercell of 48 atoms whose images lie 10.6 Å apart. There, at one mean-value k-point, away from Γ, VASP relaxed twelve defect structures with PBEsol, and then, with r²SCAN+rVV10, the best at each charge that the defect held. A relaxation stops, often at its first step in the second functional, once it is predicted to gain under 4 meV more in the first or 8 meV in the second, and that gain is counted. One that runs out of steps may have up to 50 meV left. The size correction (after Kumagai and Oba) uses a static permittivity of 12.5.", "An electron that might trap itself beside it wasn't sought. Only the nearest neighbours are listed, so longer bonds may be left out.", "The remaining notes are on the crystal's structure and ground state.", "Without spin–orbit coupling, a narrow gap in r²SCAN+rVV10 of a compound of Sb, Te, Hg or Tl can be too wide as well as too narrow.", "With spin–orbit coupling a gap in r²SCAN+rVV10 is usually too narrow, so it needn't be nearer the real one than the gap without."], "structure": {"cell": {"a": 6.146}, "sites": [["Ga", "1a", 0, 0, 0], ["Al", "3c", 0, 0.5, 0.5], ["Sb", "4e", 0.2494, 0.2494, 0.2494]], "relaxed_in": "r²SCAN+rVV10", "starting_structure": "an ordered model of a disordered alloy, made by putting other elements into a structure from the Materials Project or the Crystallography Open Database and relaxing it with the learned potential PET-OMat"}, "values": {"host_band_gap_eV": 1.12, "stable_charges": [0], "transition_levels": [], "formation_energy_with_fermi_level_at_valence_band_top_eV": {"0": -0.02}, "formation_energy_with_fermi_level_in_mid_gap_eV": -0.02, "growth_for_these_energies": {"favours_the_defect": "most", "chemical_potentials_from_elements_at_0_K_eV": {"Ga": 0.0, "Al": -0.06}, "in_equilibrium_with": ["solid GaSb from the Materials Project"]}}, "ground_state": {"method": "r²SCAN+rVV10", "program": "our DFT code", "energy_above_hull_meV_per_atom": 2, "magnetic_order": "none"}, "notes_on_the_results": {"notes": ["Aligned by the mean electrostatic potential, HSE06's valence-band top lies 0.19 eV below r²SCAN+rVV10's, and its conduction-band bottom 0.18 eV above r²SCAN+rVV10's, whose gap is 0.75 eV with the supercell's settings. These values leave out spin–orbit coupling, which narrows the ground state's gap by 0.21 eV. Unless it is said below, a deep level stays put while those edges move, so its depth changes by that edge's shift.", "The defect is neutral at every Fermi level, with no level in the gap.", "At a charge of 0, it has 4 Sb at 2.65 Å, where Al had 4 Sb at 2.66 Å.", "These energies put the crystal 2 meV per atom above its competing phases of other formulas, which is within the functional's error, so it is taken as level with them, which narrows the chemical potentials' range or fixes them.", "When neutral it costs about nothing, so it mixes freely with the host."]}, "run_times": {"this_property": ["Our DFT code, r²SCAN single point, 2 runs (8 atoms): 5 s (54 k-points) and 8 s (256 k-points) on 4 vCPUs (AMD EPYC).", "Our DFT code, r²SCAN single point with band energies, 3 runs (8 atoms, 5×5×5 k-mesh): from 6 s (bands at 4 k-points) to 11 s (bands at 36 k-points) on 4 vCPUs (AMD EPYC), summing to 23 s.", "Our DFT code, HSE06 single point (8 atoms, 54 k-points): 17 s on 16 vCPUs (AMD EPYC).", "Our DFT code, r²SCAN DFPT Γ-point phonons, permittivity and Born charges with their ground state (8 atoms, 5×5×5 k-mesh, 7×7×7 k-mesh for the density and further k-points of its own for the field's response): 27 s on 16 vCPUs (AMD EPYC).", "pydefect, finite-size charge corrections, 11 runs: 2 to 3 s each on 4 vCPUs, summing to 29 s.", "Its runs, timed or not, include those on the perfect crystal, and any on an element, but not those behind its hull of competing phases."]}}